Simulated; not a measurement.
{"formula": "Ti2NiPtGe2", "space_group": "Pm", "property": "Bader charges", "method": {"name": "r²SCAN, with Bader's analysis of the density", "program": "our DFT code", "known_error": "In our tests on over 100 crystals, our DFT code's and VASP's mean charges of an element differed by 0.01 e in the median, and by about 0.3 e at most, in perchlorates, where our DFT code's match a calculation with all the electrons."}, "notes": ["Sites are numbered by element in the order of the structure's list, and are given only where an element's atoms differ by 0.05 e or more.", "A Bader charge is not an oxidation state: in a salt it's usually smaller, and in an alloy it also counts how the atoms share the space.", "Our own script averages the atoms' charges, and gives any maximum of the density on a bond between two like atoms of a non-metal or metalloid to those atoms.", "The values leave out spin–orbit coupling.", "The remaining notes are on the crystal's structure and ground state.", "In an intermetallic compound, boride, carbide or silicide of a transition metal, the gap in r²SCAN can be too wide as well as too narrow."], "values": {"mean_charges_e": {"Ti": 1.52, "Ni": -0.93, "Pt": -1.63, "Ge": -0.24}, "charges_of_unlike_sites_e": {"Ti1": 1.52, "Ti2": 1.55, "Ti3": 1.49, "Ti4": 1.52, "Ti5": 1.49, "Ti6": 1.52, "Ti7": 1.58, "Ti8": 1.49, "Ge1": -0.58, "Ge2": -0.23, "Ge3": -0.1, "Ge4": -0.05, "Ge5": -0.27, "Ge6": -0.05, "Ge7": -0.4, "Ge8": -0.25}, "mean_basin_volumes_Å3": {"Ti": 10.3, "Ni": 15.6, "Pt": 23.7, "Ge": 18.6}}, "structure": {"cell": {"a": 7.11, "b": 4.085, "c": 13.583, "beta": 99.67}, "sites": [["Ti", "1a", 0, 0, 0], ["Ti", "1a", 0.239, 0, 0.7487], ["Ti", "1a", 0.4857, 0, 0.4847], ["Ti", "1a", 0.7517, 0, 0.2477], ["Ti", "1b", 0.2315, 0.5, 0.2454], ["Ti", "1b", 0.4762, 0.5, 0.992], ["Ti", "1b", 0.737, 0.5, 0.7437], ["Ti", "1b", 0.9869, 0.5, 0.4853], ["Ni", "1a", 0.0544, 0, 0.184], ["Ni", "1a", 0.2985, 0, 0.9328], ["Ni", "1a", 0.8025, 0, 0.4277], ["Ni", "1b", 0.2992, 0.5, 0.4263], ["Pt", "1a", 0.5477, 0, 0.6777], ["Pt", "1b", 0.0501, 0.5, 0.679], ["Pt", "1b", 0.5521, 0.5, 0.1826], ["Pt", "1b", 0.8016, 0.5, 0.9341], ["Ge", "1a", 0.1158, 0, 0.3679], ["Ge", "1a", 0.3542, 0, 0.1175], ["Ge", "1a", 0.6021, 0, 0.8713], ["Ge", "1a", 0.8596, 0, 0.6073], ["Ge", "1b", 0.1219, 0.5, 0.8725], ["Ge", "1b", 0.3578, 0.5, 0.6065], ["Ge", "1b", 0.616, 0.5, 0.3731], ["Ge", "1b", 0.8767, 0.5, 0.1249]], "relaxed_in": "r²SCAN", "starting_structure": "a calculated one from the Open Quantum Materials Database"}, "ground_state": {"method": "r²SCAN", "program": "our DFT code", "energy_above_hull_meV_per_atom": 23, "magnetic_order": "none"}, "run_times": {"this_property": ["Our DFT code, r²SCAN single point with Bader charges (24 atoms, 120 k-points): 74 s on 16 vCPUs (AMD EPYC)."]}}